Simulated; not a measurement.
{"formula": "CsCuRu2O8", "space_group": "R-3", "property": "magnetic ground state among collinear orders", "method": {"name": "r²SCAN", "program": "dft", "known_error": "On oxides and halides that come out as metals without a U in our tests, it told rightly whether a magnet has a net moment or is an antiferromagnet in 25 of 44, and gave moments to 32 of 38 that have no magnetic order. Its competing phases and elements may have used any of our builds. Put on one zero, their energies agreed within 0.13 meV per atom in nine of ten, but about one magnetic run in fifty ended in another state."}, "notes": ["The moments are spins alone, and a site's is that within a sphere whose radius is about 0.4 of its atom's shortest bond. That holds only a third to three quarters of a 4d or 5d ion's spin.", "A label such as O1 counts that element's sites, in the structure's order.", "The polarisation is averaged over about 0.1 eV.", "r²SCAN binds monovalent Cu in oxides too weakly against divalent Cu and the metal, by about 0.1 eV for each Cu atom in our test against measurement. So it makes Cu₂O unstable against CuO and Cu, though the real one is stable.", "Without a U, r²SCAN can turn an insulating oxide or halide with moments into a metal.", "r²SCAN can give a metal moments that are too large, or that the real one lacks, and can choose the wrong order."], "caution": "Some of these results are doubtful; see the notes after them.", "structure": {"cell": {"a": 5.119, "c": 26.823}, "sites": [["Cs", "3a", 0, 0, 0], ["Cu", "3b", 0, 0, 0.5], ["Ru", "6c", 0, 0, 0.2313], ["O", "6c", 0, 0, 0.2959], ["O", "18f", 0.0022, 0.3572, 0.123]], "relaxed_in": "r²SCAN", "starting_structure": "a calculated one from the Alexandria database"}, "values": {"magnetic_order": "ferrimagnetic", "kind_of_order_is_decided_in_this_method": false, "net_moment_μB_per_formula_unit": 2.0, "magnetisation_T": 0.11, "site_moments_μB": {"Cu": -0.42, "Ru": 0.51, "O1": 0.11, "O2": 0.09}, "spin_polarisation_at_fermi_level_percent": 100, "whole_band_gap_of_the_insulating_spin_eV": 1.6, "list_of_orders": [{"order": "the ground state's order (spins opposed in all of the Cu–Ru pairs at 3.43 Å, none of the Ru–Ru pairs at 4.55 Å and none at 6.22 Å)", "energy_meV_per_magnetic_atom": 0}, {"order": "spins opposed in all of the Cu–Ru pairs at 3.43 Å, none of the Ru–Ru pairs at 4.55 Å and all at 6.22 Å", "energy_meV_per_magnetic_atom": 0.3}, {"order": "spins opposed in 2/3 of the Ru–Ru pairs at 4.55 Å and 2/3 at 6.22 Å (0.1 μB on Cu)", "energy_meV_per_magnetic_atom": 37}]}, "ground_state": {"method": "r²SCAN", "program": "dft", "energy_above_hull_meV_per_atom": 57}, "notes_on_the_results": {"notes": ["By their coarse meshes of k-points, the list's energies can be several meV off.", "The magnetic order is undecided, since the lowest states are too close to rank with confidence. One of them has opposed spins and no net moment, and the values are for another. Spins are opposed in all of the Cu–Ru pairs at 3.43 Å and in none of the Ru–Ru pairs at 4.55 Å.", "This is the lowest state found from 11 collinear starts. The list's distances and energies, per Cu or Ru atom, are from rougher runs with fewer k-points, on the structure relaxed from parallel spins. Some spins of a parallel start turned over by themselves, so there is no relaxed parallel state to compare with. The list leaves out further states, from +38 up.", "It is a half-metal, with its gap in the minority spin.", "The ground state leaves out spin–orbit coupling, which is strong on Ru, and can change or remove the moments, and with them the order and any gap."]}}